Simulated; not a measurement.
{"material": "Zr₂Cu on Ge(110)", "family": "metallic compounds on silicon and germanium", "design": {"semiconductor": "Ge", "face": "(110)", "contact": "Zr2Cu"}, "name": "Zr₂Cu on Ge(110)", "semiconductor": "Ge", "semiconductor_face": "(110)", "contact": "Zr2Cu", "contact_structure": "relaxed from COD 1524981", "contact_space_group": "I4/mmm", "spin": "none, so any magnetic order is left out", "terminating_element": null, "segregated_element": null, "method": "Periodic cells of alternating semiconductor and contact, each with two interfaces and its own orientation of the contact, which takes the strain. The learned potential PET-MAD chose each cell's endings and arrangement. Our DFT code then relaxed all but the semiconductor's middle in r²SCAN (PAW, 480 eV). A barrier joins r²SCAN's Fermi level to the bulk's HSE06 band edges through the electrostatic potential in that middle, with spin–orbit coupling in the valence edge. It and the interface energy are means of the cell's two interfaces. The interface energy is against the bulk semiconductor and the strained contact, whose strain energy is the learned potential's, at the chemical potentials given, which are in the middle of any range that is left free, and against the pure element for any added atoms. That with no reservoir has each cell at the potentials that favour it least, of those that the two crystals allow. A relaxation has settled once its forces are under 0.12 eV/Å and the next step promises under 0.03 eV, or once they are under 0.35 eV/Å and two steps have gained under 0.03 eV.", "check_against_measurements": {"summary": "This method failed its comparison with measurements on such contacts. Against published barriers of 12 compound contacts on Si and Ge, half of them sputtered nitrides and most with one reading, it was 0.30 eV off (root mean square). The difference between two contacts was 0.36 eV off, which is worse than the 0.26 eV of predicting none, and had the right sign in only 7 of 18 pairs that differ by 0.2 eV or more. Three of the nitrides, including the worst miss, had an amorphous layer at the interface, which the calculation lacks, but it fails without them too. SiGe and interface energies are unchecked. So these values are this method's, and aren't known to be a real contact's.", "properties": {}}, "known_limit": "In the comparison with measurements, six of the seven contacts on Ge whose electron barriers were calculated under 0.35 eV measure 0.49 to 0.60 eV. So a low calculated electron barrier on Ge, or a high one for holes, is probably not a real contact's.", "notes": ["every interface is clean and at 0 K; the search lets the outer 3 to 4 Å of each crystal mix, which for a reactive metal can take up most or all of the contact, as that may be only 11 Å thick", "the search is short and can miss the lowest arrangement, and the barriers have no image lowering or band bending", "the k-mesh is shifted to leave out the zone's centre, so states at a band's very edge aren't sampled; a negative barrier means that the Fermi level lies in the band, and its size is rough", "VASP supplied the band edges' small steps from the k-mesh to the true extrema, and the spin–orbit shift"], "caution": "Some of these results are doubtful; see the notes after them.", "electron_barrier_eV": 0.53, "hole_barrier_eV": 0.12, "hse06_band_gap_eV": 0.65, "interface_energy_J_per_m2": -1.64, "interface_energy_with_no_reservoir_J_per_m2": -1.46, "values_are": "means over the cells", "cells_without_a_result": 0, "barrier_standard_error_eV": 0.14, "barrier_standard_error_is": "from the 0.14 eV by which such a contact's cells usually scatter", "chemical_potentials_against_the_elements_eV": {"Ge": 0.0, "Zr": -0.1, "Cu": -0.2}, "cells": [{"contact_face": "(001)", "contact_strains_percent": [1.8, -4.0], "area_angstrom2": 91.1, "formula": "Cu18Ge101Zr56", "electron_barrier_eV": 0.53, "hole_barrier_eV": 0.12, "interface_energy_J_per_m2": -1.64, "depth_of_the_deepest_atom_whose_bonding_differs_from_the_bulks_angstrom": 6.0, "k_mesh": [4, 2, 1], "largest_force_eV_per_angstrom": 0.064, "relaxation_settled": true, "thickest_mixed_layer_angstrom": 5.1, "contact_atoms": 74, "contact_atoms_over_3.6_angstrom_from_the_semiconductors": 34, "structure_from_the_learned_potential": {"lattice_angstrom": [[4.013, 5.676, 0.0], [-12.04, 5.676, 0.0], [5.052, -3.557, 39.964]], "species": ["Zr", "Zr", "Zr", "Zr", "Zr", "Zr", "Zr", "Zr", "Ge", "Zr", "Ge", "Ge", "Ge", "Ge", "Zr", "Zr", "Zr", "Zr", "Zr", "Zr", "Zr", "Ge", "Ge", "Ge", "Ge", "Ge", "Zr", "Ge", "Ge", "Ge", "Ge", "Ge", "Zr", "Ge", "Ge", "Ge", "Ge", "Ge", "Ge", "Ge", "Ge", "Ge", "Ge", "Ge", "Ge", "Ge", "Ge", "Ge", "Ge", "Ge", "Ge", "Ge", "Ge", "Ge", "Ge", "Ge", "Ge", "Ge", "Ge", "Ge", "Ge", "Ge", "Ge", "Ge", "Ge", "Ge", "Ge", "Ge", "Ge", "Ge", "Ge", "Ge", "Ge", "Ge", "Ge", "Ge", "Ge", "Ge", "Ge", "Ge", "Ge", "Ge", "Ge", "Ge", "Ge", "Ge", "Ge", "Ge", "Ge", "Ge", "Ge", "Ge", "Ge", "Ge", "Ge", "Ge", "Ge", "Ge", "Ge", "Ge", "Ge", "Ge", "Ge", "Ge", "Ge", "Ge", "Zr", "Ge", "Zr", "Ge", "Ge", "Ge", "Zr", "Ge", "Ge", "Ge", "Ge", "Zr", "Zr", "Zr", "Zr", "Zr", "Zr", "Zr", "Zr", "Ge", "Ge", "Ge", "Ge", "Zr", "Ge", "Zr", "Zr", "Zr", "Zr", "Zr", "Zr", "Zr", "Zr", "Cu", "Cu", "Cu", "Cu", "Cu", "Cu", "Cu", "Cu", "Cu", "Zr", "Zr", "Zr", "Zr", "Zr", "Zr", "Zr", "Zr", "Zr", "Zr", "Zr", "Zr", "Zr", "Zr", "Zr", "Zr", "Zr", "Zr", "Cu", "Cu", "Cu", "Cu", "Cu", "Cu", "Cu", "Cu", "Cu"], "cartesian_positions_angstrom": [[-6.84, 9.236, -16.265], [-1.19, 1.52, -16.18], [2.025, 4.053, -16.124], [-10.036, 6.714, -16.083], [-4.4, 2.676, -15.922], [-3.69, 8.063, -15.954], [-6.888, 5.88, -15.946], [-1.083, 4.819, -15.898], [-8.002, 11.036, -14.431], [-4.04, 5.385, -14.194], [-5.754, 7.674, -14.216], [-2.35, 3.111, -14.196], [-1.649, 6.792, -14.027], [-6.376, 3.934, -14.02], [-9.213, 4.79, -13.776], [1.227, 5.927, -13.782], [-8.444, 8.374, -13.678], [0.403, 2.371, -13.613], [-3.671, 7.818, -12.222], [-4.368, 2.87, -12.186], [-1.371, 4.836, -12.12], [-6.373, 8.91, -11.88], [-1.724, 2.03, -11.866], [-5.4, 5.483, -11.738], [-9.329, 6.56, -11.757], [1.61, 4.04, -11.688], [4.0, 5.473, -11.457], [-7.685, 4.758, -10.951], [-3.441, 4.968, -10.28], [-1.892, 7.15, -10.161], [1.119, 1.99, -10.236], [-5.343, 7.483, -10.097], [-8.146, 8.311, -10.002], [0.078, 5.542, -9.939], [-1.846, 1.036, -9.574], [-8.285, 10.55, -8.436], [-8.053, 4.351, -8.255], [-4.044, 4.209, -8.013], [-2.076, 8.472, -8.06], [-0.073, 4.218, -7.923], [-6.113, 8.611, -8.01], [-2.042, 2.818, -7.943], [1.976, 2.902, -7.985], [-6.02, 7.095, -6.02], [-2.007, 7.095, -6.02], [-10.033, 7.095, -6.02], [-2.007, 1.419, -6.02], [-8.027, 5.676, -6.02], [-4.013, 5.676, -6.02], [0.0, 0.0, -6.02], [0.0, 5.676, -6.02], [-8.027, 4.257, -4.013], [-4.013, 4.257, -4.013], [-8.027, 9.932, -4.013], [0.0, 4.257, -4.013], [-6.02, 8.514, -4.013], [-6.02, 2.838, -4.013], [2.007, 2.838, -4.013], [-2.007, 2.838, -4.013], [-6.02, 7.095, -2.007], [-2.007, 7.095, -2.007], [-10.033, 7.095, -2.007], [-2.007, 1.419, -2.007], [-8.027, 5.676, -2.007], [-4.013, 5.676, -2.007], [0.0, 0.0, -2.007], [0.0, 5.676, -2.007], [-8.027, 4.257, 0.0], [-4.013, 4.257, 0.0], [-8.027, 9.932, 0.0], [0.0, 4.257, 0.0], [-6.02, 8.514, 0.0], [-6.02, 2.838, 0.0], [2.007, 2.838, 0.0], [-2.007, 2.838, 0.0], [-6.02, 7.095, 2.007], [-2.007, 7.095, 2.007], [-10.033, 7.095, 2.007], [-2.007, 1.419, 2.007], [-8.027, 5.676, 2.007], [-4.013, 5.676, 2.007], [0.0, 0.0, 2.007], [0.0, 5.676, 2.007], [-8.027, 4.257, 4.013], [-4.013, 4.257, 4.013], [-8.027, 9.932, 4.013], [0.0, 4.257, 4.013], [-6.02, 8.514, 4.013], [-6.02, 2.838, 4.013], [2.007, 2.838, 4.013], [-2.007, 2.838, 4.013], [-6.02, 7.095, 6.02], [-2.007, 7.095, 6.02], [-10.033, 7.095, 6.02], [-2.007, 1.419, 6.02], [-8.027, 5.676, 6.02], [-4.013, 5.676, 6.02], [0.0, 0.0, 6.02], [0.0, 5.676, 6.02], [-0.736, 3.202, 7.163], [-8.286, 10.778, 8.398], [3.573, 2.66, 8.187], [-4.247, 3.999, 8.003], [-2.374, 8.402, 8.189], [-8.168, 4.596, 8.252], [-5.962, 8.365, 8.223], [-1.974, 5.414, 8.408], [1.232, 4.771, 8.68], [1.103, 1.851, 8.947], [-1.524, 2.719, 9.396], [-4.575, 5.93, 9.678], [-9.378, 9.001, 10.748], [-7.736, 6.636, 10.368], [0.131, 6.672, 10.164], [-6.182, 4.3, 10.714], [-5.412, 8.124, 10.818], [-10.238, 5.459, 10.744], [-2.438, 7.244, 10.97], [-3.41, 3.602, 11.107], [-1.12, 0.51, 10.988], [-0.074, 4.156, 11.201], [-8.219, 4.108, 12.566], [-5.017, 6.103, 12.728], [-7.363, 9.407, 12.59], [1.48, 1.659, 12.742], [-2.133, 5.27, 12.949], [-1.412, 2.461, 12.982], [-5.479, 3.314, 13.076], [1.953, 4.456, 13.126], [0.234, 6.716, 13.018], [-7.786, 6.746, 13.404], [-2.629, 7.232, 14.81], [-3.426, 3.699, 14.84], [-0.912, 0.54, 14.873], [-0.107, 4.051, 14.866], [-5.758, 8.053, 15.043], [-9.812, 5.405, 15.032], [-6.617, 4.861, 15.129], [3.079, 2.912, 15.177], [0.939, 1.872, 16.45], [-7.502, 10.033, 16.874], [-7.885, 6.652, 16.755], [-1.744, 2.478, 16.642], [1.772, 4.668, 16.828], [-5.302, 3.191, 16.794], [-1.785, 5.334, 16.618], [-4.319, 9.531, 16.924], [-4.466, 5.845, 16.345], [-9.647, 5.642, 18.523], [-6.143, 8.047, 18.322], [-6.436, 4.983, 18.481], [-0.629, 0.539, 18.423], [2.804, 2.921, 18.584], [0.212, 6.757, 17.85], [-0.197, 3.594, 18.404], [-3.04, 7.402, 18.199], [-3.361, 4.232, 18.335], [1.052, 1.771, 21.038], [-7.421, 9.989, 20.557], [-7.739, 6.809, 20.696], [-2.106, 2.319, 20.447], [1.466, 4.937, 20.486], [-5.129, 2.904, 20.379], [-1.535, 5.612, 20.313], [-4.337, 9.235, 20.419], [-4.628, 6.154, 20.588], [-0.507, 3.862, 22.074], [-1.006, 0.392, 22.257], [3.05, 3.185, 22.28], [-3.24, 4.156, 22.041], [0.346, 6.701, 22.414], [-6.479, 4.699, 21.997], [-2.879, 7.586, 22.115], [-9.481, 5.342, 22.113], [-6.298, 8.37, 22.504]]}, "structure_relaxed_in_r2scan": {"lattice_angstrom": [[4.013, 5.676, 0.0], [-12.04, 5.676, 0.0], [5.021, -3.408, 40.033]], "species": ["Zr", "Zr", "Zr", "Zr", "Zr", "Zr", "Zr", "Zr", "Ge", "Zr", "Ge", "Ge", "Ge", "Ge", "Zr", "Zr", "Zr", "Zr", "Zr", "Zr", "Zr", "Ge", "Ge", "Ge", "Ge", "Ge", "Zr", "Ge", "Ge", "Ge", "Ge", "Ge", "Zr", "Ge", "Ge", "Ge", "Ge", "Ge", "Ge", "Ge", "Ge", "Ge", "Ge", "Ge", "Ge", "Ge", "Ge", "Ge", "Ge", "Ge", "Ge", "Ge", "Ge", "Ge", "Ge", "Ge", "Ge", "Ge", "Ge", "Ge", "Ge", "Ge", "Ge", "Ge", "Ge", "Ge", "Ge", "Ge", "Ge", "Ge", "Ge", "Ge", "Ge", "Ge", "Ge", "Ge", "Ge", "Ge", "Ge", "Ge", "Ge", "Ge", "Ge", "Ge", "Ge", "Ge", "Ge", "Ge", "Ge", "Ge", "Ge", "Ge", "Ge", "Ge", "Ge", "Ge", "Ge", "Ge", "Ge", "Ge", "Ge", "Ge", "Ge", "Ge", "Ge", "Ge", "Zr", "Ge", "Zr", "Ge", "Ge", "Ge", "Zr", "Ge", "Ge", "Ge", "Ge", "Zr", "Zr", "Zr", "Zr", "Zr", "Zr", "Zr", "Zr", "Ge", "Ge", "Ge", "Ge", "Zr", "Ge", "Zr", "Zr", "Zr", "Zr", "Zr", "Zr", "Zr", "Zr", "Cu", "Cu", "Cu", "Cu", "Cu", "Cu", "Cu", "Cu", "Cu", "Zr", "Zr", "Zr", "Zr", "Zr", "Zr", "Zr", "Zr", "Zr", "Zr", "Zr", "Zr", "Zr", "Zr", "Zr", "Zr", "Zr", "Zr", "Cu", "Cu", "Cu", "Cu", "Cu", "Cu", "Cu", "Cu", "Cu"], "cartesian_positions_angstrom": [[-6.866, 9.114, -16.291], [-1.134, 1.598, -16.181], [1.983, 4.027, -16.137], [-9.96, 6.681, -16.061], [-4.382, 2.691, -15.925], [-3.707, 7.95, -15.941], [-6.828, 5.76, -15.956], [-1.114, 4.835, -15.92], [-7.991, 11.034, -14.489], [-4.078, 5.353, -14.104], [-5.785, 7.623, -14.202], [-2.336, 3.121, -14.183], [-1.674, 6.804, -14.043], [-6.374, 3.844, -14.027], [-9.219, 4.734, -13.768], [1.248, 5.907, -13.798], [-8.44, 8.432, -13.662], [0.437, 2.403, -13.629], [-3.676, 7.8, -12.195], [-4.368, 2.886, -12.198], [-1.376, 4.884, -12.115], [-6.357, 8.883, -11.866], [-1.722, 1.993, -11.885], [-5.464, 5.477, -11.659], [-9.38, 6.586, -11.817], [1.61, 4.043, -11.679], [4.001, 5.502, -11.377], [-7.752, 4.703, -10.929], [-3.442, 4.959, -10.296], [-1.914, 7.176, -10.159], [1.167, 1.99, -10.167], [-5.264, 7.475, -10.053], [-8.158, 8.313, -10.043], [0.104, 5.616, -9.933], [-1.831, 1.084, -9.537], [-8.317, 10.542, -8.452], [-8.074, 4.315, -8.243], [-4.041, 4.235, -8.014], [-2.061, 8.478, -8.047], [-0.083, 4.249, -7.94], [-6.159, 8.564, -8.024], [-2.042, 2.844, -7.917], [1.973, 2.944, -7.958], [-6.02, 7.095, -6.02], [-2.007, 7.095, -6.02], [-10.033, 7.095, -6.02], [-2.007, 1.419, -6.02], [-8.027, 5.676, -6.02], [-4.013, 5.676, -6.02], [0.0, 0.0, -6.02], [0.0, 5.676, -6.02], [-8.027, 4.257, -4.013], [-4.013, 4.257, -4.013], [-8.027, 9.932, -4.013], [0.0, 4.257, -4.013], [-6.02, 8.514, -4.013], [-6.02, 2.838, -4.013], [2.007, 2.838, -4.013], [-2.007, 2.838, -4.013], [-6.02, 7.095, -2.007], [-2.007, 7.095, -2.007], [-10.033, 7.095, -2.007], [-2.007, 1.419, -2.007], [-8.027, 5.676, -2.007], [-4.013, 5.676, -2.007], [0.0, 0.0, -2.007], [0.0, 5.676, -2.007], [-8.027, 4.257, 0.0], [-4.013, 4.257, 0.0], [-8.027, 9.932, 0.0], [0.0, 4.257, 0.0], [-6.02, 8.514, 0.0], [-6.02, 2.838, 0.0], [2.007, 2.838, 0.0], [-2.007, 2.838, 0.0], [-6.02, 7.095, 2.007], [-2.007, 7.095, 2.007], [-10.033, 7.095, 2.007], [-2.007, 1.419, 2.007], [-8.027, 5.676, 2.007], [-4.013, 5.676, 2.007], [0.0, 0.0, 2.007], [0.0, 5.676, 2.007], [-8.027, 4.257, 4.013], [-4.013, 4.257, 4.013], [-8.027, 9.932, 4.013], [0.0, 4.257, 4.013], [-6.02, 8.514, 4.013], [-6.02, 2.838, 4.013], [2.007, 2.838, 4.013], [-2.007, 2.838, 4.013], [-6.02, 7.095, 6.02], [-2.007, 7.095, 6.02], [-10.033, 7.095, 6.02], [-2.007, 1.419, 6.02], [-8.027, 5.676, 6.02], [-4.013, 5.676, 6.02], [0.0, 0.0, 6.02], [0.0, 5.676, 6.02], [-0.742, 3.125, 7.141], [-8.484, 10.79, 8.367], [3.593, 2.664, 8.256], [-4.22, 4.024, 7.975], [-2.312, 8.386, 8.205], [-8.125, 4.564, 8.249], [-5.936, 8.359, 8.23], [-1.933, 5.429, 8.383], [1.05, 4.841, 8.546], [1.104, 1.901, 8.965], [-1.511, 2.747, 9.395], [-4.546, 5.921, 9.705], [-9.368, 9.002, 10.784], [-7.757, 6.608, 10.376], [0.174, 6.706, 10.139], [-6.182, 4.292, 10.735], [-5.389, 8.083, 10.799], [-10.236, 5.506, 10.817], [-2.405, 7.241, 10.954], [-3.42, 3.611, 11.099], [-1.076, 0.488, 10.958], [-0.012, 4.17, 11.167], [-8.231, 4.093, 12.56], [-5.071, 6.083, 12.72], [-7.333, 9.343, 12.599], [1.51, 1.704, 12.774], [-2.09, 5.218, 12.923], [-1.412, 2.488, 12.933], [-5.483, 3.288, 13.082], [2.007, 4.482, 13.135], [0.253, 6.709, 12.982], [-7.78, 6.718, 13.498], [-2.555, 7.162, 14.809], [-3.4, 3.614, 14.818], [-0.94, 0.61, 14.88], [-0.091, 4.073, 14.84], [-5.667, 8.01, 15.068], [-9.861, 5.365, 15.027], [-6.637, 4.759, 15.159], [3.142, 2.984, 15.225], [0.986, 1.839, 16.459], [-7.452, 10.134, 16.967], [-7.923, 6.594, 16.674], [-1.74, 2.503, 16.691], [1.771, 4.74, 16.832], [-5.285, 3.186, 16.839], [-1.744, 5.302, 16.649], [-4.396, 9.599, 17.004], [-4.44, 5.768, 16.268], [-9.586, 5.717, 18.608], [-6.224, 8.089, 18.343], [-6.424, 5.036, 18.504], [-0.632, 0.57, 18.474], [2.801, 2.985, 18.604], [0.191, 6.782, 17.968], [-0.174, 3.605, 18.432], [-3.085, 7.416, 18.152], [-3.369, 4.274, 18.351], [1.067, 1.816, 21.009], [-7.417, 10.023, 20.594], [-7.681, 6.869, 20.799], [-2.119, 2.37, 20.456], [1.433, 5.01, 20.537], [-5.191, 2.898, 20.365], [-1.548, 5.623, 20.362], [-4.346, 9.247, 20.464], [-4.543, 6.181, 20.635], [-0.525, 3.859, 22.118], [-1.029, 0.448, 22.278], [3.008, 3.303, 22.309], [-3.29, 4.107, 22.052], [0.29, 6.843, 22.456], [-6.394, 4.695, 21.98], [-2.854, 7.735, 22.288], [-9.491, 5.419, 22.112], [-6.292, 8.511, 22.648]]}}], "notes_on_the_results": {"notes": ["in its cell the two crystals have mixed, so the interface isn't abrupt: the barrier there is that of the mixed layer found, and not of the contact's own crystal and face, and the interface energy includes the heat of that reaction, as far as this thin cell and short search let it go", "the search could add or remove atoms at the chemical potentials given, as if from a reservoir, and the interface energy includes what that gained; had the two crystals been their only source, with pure elements left over, the same cells would give −1.46 J/m², or less if those elements reacted in turn"]}, "run_times": ["structure search with the learned potential PET-MAD, 5 runs (171 to 237 atoms): 592 to 1,005 s each on 16 vCPUs (AMD EPYC).", "r²SCAN relaxation in our DFT code (175 atoms): 443 s on 16 vCPUs (AMD EPYC).", "r²SCAN single point in our DFT code (175 atoms): 372 s on 60 vCPUs (AMD EPYC)."]}